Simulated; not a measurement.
{"formula": "Rb4B9S9", "space_group": "P-1", "property": "refractive index and optical absorption", "method": {"name": "r²SCAN by independent particles, moved to HSE06's gap, without excitons, local fields, phonons or spin–orbit coupling", "program": "dft", "known_error": "In our tests on 54 crystals with direct gaps over 1.2 eV, it missed the refractive index measured below the gap by 3% on average, while Abbe numbers were about a quarter too high, and absorption near the edge was often only half the measured."}, "notes": ["Coordinates of k are in the reciprocal axes of the conventional cell.", "The remaining notes are on the crystal's structure and ground state.", "The gap in r²SCAN is typically 20 to 30% too narrow, by our tests."], "structure": {"cell": {"a": 10.089, "b": 10.194, "c": 10.687, "alpha": 91.57, "beta": 104.69, "gamma": 109.38}, "sites": [["Rb", "2i", 0.1144, 0.376, 0.1305], ["Rb", "2i", 0.1446, 0.007, 0.3728], ["Rb", "2i", 0.253, 0.6226, 0.4716], ["Rb", "2i", 0.3188, 0.3808, 0.7529], ["B", "2i", 0.135, 0.8179, 0.6862], ["B", "2i", 0.1675, 0.763, 0.1444], ["B", "2i", 0.3315, 0.9667, 0.0179], ["B", "2i", 0.368, 0.8558, 0.9122], ["B", "2i", 0.373, 0.0245, 0.8721], ["B", "2i", 0.4253, 0.2609, 0.2532], ["B", "2i", 0.438, 0.8636, 0.0839], ["B", "2i", 0.4503, 0.1416, 0.0211], ["B", "2i", 0.4902, 0.041, 0.1489], ["S", "2i", 0.0171, 0.2604, 0.4508], ["S", "2i", 0.0231, 0.6593, 0.2033], ["S", "2i", 0.1514, 0.9105, 0.0534], ["S", "2i", 0.2152, 0.7121, 0.7982], ["S", "2i", 0.2209, 0.0121, 0.7246], ["S", "2i", 0.3394, 0.7246, 0.1707], ["S", "2i", 0.4038, 0.3754, 0.3661], ["S", "2i", 0.4057, 0.2915, 0.0794], ["S", "2i", 0.4738, 0.1076, 0.3053]], "relaxed_in": "r²SCAN", "starting_structure": "a measured one from the Crystallography Open Database"}, "values": {"refractive_index_at_long_wavelengths": 1.94, "electronic_permittivity": 3.75, "refractive_index_at_589_nm": 1.99, "refractive_index_at_589_nm_by_polarisation": {"at 5° from a": 1.98, "at 38° from b": 1.99, "at 40° from c": 2.01}, "birefringence_at_long_wavelengths": 0.021, "birefringence_at_589_nm": 0.025, "abbe_number": 22, "onset_of_direct_absorption_at_1_per_μm_eV": 4.2, "onset_above_band_gap_eV": 0.14, "onset_of_direct_absorption_at_10_per_μm_eV": 4.45, "direct_absorption_at_589_nm_per_μm": 0, "efficiency_of_an_ideal_solar_cell_0.5_μm_thick_by_direct_absorption_percent": 0.0}, "ground_state": {"method": "r²SCAN", "program": "dft", "energy_above_hull_meV_per_atom": 0, "magnetic_order": "none"}, "notes_on_the_results": {"notes": ["Every transition is moved up by 0.64 eV, which makes the least direct gap 4.10 eV, as in HSE06. The band gap in HSE06 is 4.06 eV, and without phonons nothing is absorbed between the two.", "The transition across r²SCAN's least direct gap, at a point near k = (−0.48, 0.38, 0.47), is weak: its Kane energy 2|p|²/m is 0.01 eV, as a mean over polarisations. The first transition at that point whose mean Kane energy is 1 eV or more lies 0.55 eV higher.", "Some polarisation reaches 1 per μm at 4.17 eV, and at 4.27 eV all of them do, a spread of 0.10 eV. The first polarisation lies at 28° from c and the last at 56° from b, 85° apart.", "Up to 11 eV, the mean ε₂, smoothed, has peaks of 3.4 at 5.5 eV, 5.3 at 7.7 eV, 5.3 at 8.8 eV and 5.3 at 9.4 eV.", "The onsets share the error of HSE06's gap. In our tests on crystals other than halides to which it gave 4 to 6 eV, HSE06 missed 14 measured band gaps by 0.4 eV on average, nearly always too narrow, and 28 edges of absorption by as much, either way."]}, "run_times": {"this_property": ["HSE06 single point with band energies (44 atoms, 8 k-points, bands at 6 k-points): 63 s on 32 vCPUs (AMD EPYC).", "r²SCAN single point with independent-particle optics, 2 runs (44 atoms, 18 k-points): 36 s (1 k-point for the optics, 83 empty bands) and 17 min (184 empty bands) on 16 vCPUs (AMD EPYC).", "Together these used 5.1 vCPU-hours."]}}